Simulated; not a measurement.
{"formula": "GaAl3P4", "space_group": "P-43m", "property": "a dopant's or impurity's charge states, levels and formation energy", "of": {"defect": "W on Al's site"}, "series": ["Guests on Al's site in GaAl3P4 (P-43m)", "W on Al's site in different crystals"], "results": {"r²SCAN": {"method": {"name": "r²SCAN supercell at one k-point, searched from several starting structures in PBEsol, corrected for its size, and set against HSE06's band edges, with the energies of the states that are stable or nearly so from a larger supercell of 96 atoms", "program": "VASP 6.6.1 for the supercells and the alignment of the band edges, and our DFT code for the host's permittivities, gap in HSE06 and competing phases, with our own scripts for the search, the relaxations and the size correction", "known_error": "As it's run here, against 33 measured levels of 4d and 5d metals on a site (21 in Si or Ge), this method was 0.18 eV off on average, or 14% of the gap (35% at worst), and mostly too high, where guessing mid-gap is 26% off. Any that it didn't find in the gap (5) count as at its edge. That passed our mark. The tests of the method as it's run here weren't blind: the calculation, and our rules for which values count, were refined after results on those cases had been seen, though nothing was fitted to them. Formation energies were checked only for 8 interstitial 3d metals in Si, and were 0.43 eV (16%) from measured ones on average, and mostly too low.", "formation_energies": "They are VASP's, all lowered by 0.08 eV, which is our DFT code's difference from it on single points at a charge of +1, each with its own elements. That is because VASP's PAW files here are lighter."}, "values": {"host_band_gap_in_HSE06_eV": 2.31, "stable_charges": [2, 1, 0, -1], "transition_levels": [{"charges": "+2/+1", "above_valence_band_eV": 0.14, "below_conduction_band_eV": 2.17}, {"charges": "+1/0", "above_valence_band_eV": 1.45, "below_conduction_band_eV": 0.85}, {"charges": "0/-1", "above_valence_band_eV": 2.14, "below_conduction_band_eV": 0.17}], "formation_energy_with_fermi_level_at_valence_band_top_eV": {"+3": 1.72, "+2": 1.49, "+1": 1.62, "0": 3.08, "-1": 5.22, "-2": 8.09}, "formation_energy_with_fermi_level_in_mid_gap_eV": 2.78, "growth_for_these_energies": {"favours_the_defect": "most", "chemical_potentials_from_elements_at_0_K_eV": {"W": -0.43, "Al": -1.08}, "in_equilibrium_with": ["solid WP (structure by analogy)", "solid AlP from the Materials Project"]}, "unpaired_electrons": {"+2": 1, "+1": 2, "0": 1, "-1": null}, "capture_of_a_carrier": {"charge_before": 0, "captures": "hole", "zero_phonon_line_eV": 1.45, "relaxation_energy_eV": 0.09, "mean_phonon_energy_meV": null, "huang_rhys_factor": null, "classical_barrier_to_nonradiative_capture_eV": null, "emission_peak_if_radiative_eV": 1.36, "emission_width_at_300_K_eV": 0.16}}, "bader_charges": {"method": "Bader's partition of r²SCAN's density in our DFT code, on VASP's structures and spins, in units of e. They are usually much smaller than formal charges.", "by_the_cell's_charge": {"+2": {"guest": 1.25, "atom_that_it_replaces": 2.21, "nearest_neighbours": [{"element": "P", "count": 4, "mean_charge": -1.38, "in_the_perfect_crystal": -1.89}]}, "+1": {"guest": 1.17, "atom_that_it_replaces": 2.21, "nearest_neighbours": [{"element": "P", "count": 4, "mean_charge": -1.49, "in_the_perfect_crystal": -1.89}]}, "0": {"guest": 1.03, "atom_that_it_replaces": 2.21, "nearest_neighbours": [{"element": "P", "count": 4, "mean_charge": -1.54, "in_the_perfect_crystal": -1.89}]}, "−1": {"guest": 0.88, "atom_that_it_replaces": 2.21, "nearest_neighbours": [{"element": "P", "count": 4, "mean_charge": -1.59, "in_the_perfect_crystal": -1.89}]}}}, "second_code": {"method": "Our DFT code repeated the stable states in r²SCAN as single points on VASP's structures and spins, with its own PAW files and its own energies of the elements. It then searched each for a lower electronic state, with the spin free and the atoms held. The structures, the band edges, any change in a larger supercell and any hydrogen-like estimate are taken from the first calculation, so those aren't checked.", "levels_above_valence_band": {"(+2/+1)": {"VASP_eV": 0.14, "dft_eV": 0.15, "difference_as_percent_of_the_gap": 0.6}, "(+1/0)": {"VASP_eV": 1.45, "dft_eV": 1.46, "difference_as_percent_of_the_gap": 0.5}, "(0/−1)": {"VASP_eV": 2.14, "dft_eV": 2.15, "difference_as_percent_of_the_gap": 0.4}}, "formation_energy_from_the_elements_in_mid_gap": {"VASP_eV": 3.51, "dft_eV": 3.43, "difference_as_percent": -2.4}, "search_by_charge": {"+2": "It found no state more than 0.05 eV lower.", "+1": "It found no state more than 0.05 eV lower.", "0": "It found no state more than 0.05 eV lower.", "−1": "It found no state more than 0.05 eV lower."}}, "g0w0": {"method": "Our DFT code ran G₀W₀ from r²SCAN, without spin–orbit coupling, on the host's own cell, with a k-mesh of 3×3×3, and on the defect's closed shells, with the supercell's 48 sites and one k-point. A closed shell's quasiparticle gives the level with the atoms held, and our own code corrects that for the cell's size, taking its charge as a point. VASP's energy of the relaxation that follows is added where an electron leaves, and subtracted where one arrives. A level that takes several electrons at once is the mean of its steps. These levels weren't converged in the cell's size or checked against measurements, and a d or f level can depend strongly on the functional from which G₀W₀ starts.", "host's_gap_eV": 2.62, "levels": {"(0/−1)": {"r²SCAN's_level_as_percent_of_HSE06's_gap": 93, "G₀W₀'s_level_above_its_valence_band_eV": 2.36, "as_percent_of_its_gap": 90, "steps": [{"from_charge": -1, "to_charge": 0, "G₀W₀'s_level_with_the_atoms_held_eV": 2.34, "r²SCAN's_relaxation_energy_eV": 0.08, "change_in_a_larger_supercell_eV": -0.06}]}}}}, "HSE06": {"method": {"name": "HSE06 supercell at one k-point, with the atoms relaxed from where r²SCAN left them after a search in PBEsol, and corrected for its size, with r²SCAN's changes of energy in a larger supercell of 96 atoms", "program": "Our DFT code, after the semilocal runs in VASP 6.6.1, with our own scripts for the search, the relaxations and the size correction", "known_error": "As it's run here, against 33 measured levels of 4d and 5d metals on a site (21 in Si or Ge), this method was 0.12 eV off on average, or 10% of the gap (32% at worst), and mostly too high, where guessing mid-gap is 26% off. Any that it didn't find in the gap (6) count as at its edge. That passed our mark. The tests of the method as it's run here weren't blind: the calculation, and our rules for which values count, were refined after results on those cases had been seen, though nothing was fitted to them."}, "values": {"host_band_gap_eV": 2.31, "stable_charges": [2, 1, 0, -1], "transition_levels": [{"charges": "+2/+1", "above_valence_band_eV": 0.02, "below_conduction_band_eV": 2.28}, {"charges": "+1/0", "above_valence_band_eV": 1.42, "below_conduction_band_eV": 0.89}, {"charges": "0/-1", "above_valence_band_eV": 2.14, "below_conduction_band_eV": 0.16}], "capture_of_a_carrier": {"charge_before": 0, "captures": "hole", "zero_phonon_line_eV": 1.42, "relaxation_energy_eV": 0.12, "mean_phonon_energy_meV": null, "huang_rhys_factor": null, "classical_barrier_to_nonradiative_capture_eV": null, "emission_peak_if_radiative_eV": 1.3, "emission_width_at_300_K_eV": 0.18}}, "second_code": {"method": "For a random sample, VASP repeated this study in HSE06 with its own PAW files, from the same structures of r²SCAN's, which it relaxed. It shares the host's gap, the step from the supercell's k-point to the valence-band top, the permittivity and r²SCAN's changes in a larger supercell. It tried only the spins that r²SCAN had, and made no search for a lower state.", "levels_above_valence_band": {"(+2/+1)": {"dft_eV": 0.02, "VASP_eV": 0.03, "difference_as_percent_of_the_gap": 0.2}, "(+1/0)": {"dft_eV": 1.42, "VASP_eV": 1.39, "difference_as_percent_of_the_gap": -1.3}, "(0/−1)": {"dft_eV": 2.14, "VASP_eV": 2.11, "difference_as_percent_of_the_gap": -1.4}}, "formation_energy_from_the_elements_in_mid_gap": {"dft_eV": 3.62, "VASP_eV": 3.68, "difference_as_percent": 1.6}}}, "DD-RSH-CAM": {"method": {"name": "DD-RSH-CAM supercell at one k-point, with the atoms relaxed from where r²SCAN left them after a search in PBEsol, and corrected for its size, with r²SCAN's changes of energy in a larger supercell of 96 atoms", "program": "Our DFT code, after the semilocal runs in VASP 6.6.1, with our own scripts for the search, the relaxations and the size correction", "known_error": "As it's run here, against 31 measured levels of 4d and 5d metals on a site (21 in Si or Ge), this method was 0.17 eV off on average, or 13% of the gap (32% at worst), and mostly too high, where guessing mid-gap is 25% off. Any that it didn't find in the gap (6) count as at its edge. That passed our mark. It gave no value for 2 more. The tests of the method as it's run here weren't blind: the calculation, and our rules for which values count, were refined after results on those cases had been seen, though nothing was fitted to them."}, "values": {"host_band_gap_eV": 2.46, "stable_charges": [2, 1, 0, -1], "transition_levels": [{"charges": "+2/+1", "above_valence_band_eV": 0.03, "below_conduction_band_eV": 2.43}, {"charges": "+1/0", "above_valence_band_eV": 1.56, "below_conduction_band_eV": 0.9}, {"charges": "0/-1", "above_valence_band_eV": 2.23, "below_conduction_band_eV": 0.23}], "capture_of_a_carrier": {"charge_before": 0, "captures": "hole", "zero_phonon_line_eV": 1.56, "relaxation_energy_eV": 0.11, "mean_phonon_energy_meV": null, "huang_rhys_factor": null, "classical_barrier_to_nonradiative_capture_eV": null, "emission_peak_if_radiative_eV": 1.44, "emission_width_at_300_K_eV": 0.18}}, "second_code": {"method": "For a random sample, VASP repeated this study in DD-RSH-CAM with its own PAW files, from the same structures of r²SCAN's, which it relaxed. It shares the host's gap, the step from the supercell's k-point to the valence-band top, the permittivity and r²SCAN's changes in a larger supercell. It tried only the spins that r²SCAN had, and made no search for a lower state."}}}, "agreement": "The functionals r²SCAN, HSE06 and DD-RSH-CAM agree that this defect can turn positive (a donor level) or negative (an acceptor level), and that it is stable at a charge of +2, +1, 0 and −1. A level counts here however deep it is, and needn't dope the crystal. Of the levels that can be compared, (+2/+1) differs most: r²SCAN, HSE06 and DD-RSH-CAM put it 6%, 1% and 1% of the way up their gaps, and differ by 5% of the gap. These results aren't independent: the hybrids start from r²SCAN's structures and spins, or from each other's, and try no other charge, and r²SCAN takes HSE06's band edges.", "formation_energy_from_the_elements_in_mid_gap": {"about": "The guest comes from its element at 0 K, and any atom that it replaces returns to its own, so no compound limits their chemical potentials. The Fermi level is in the middle of HSE06's gap, and each method has its own lowest charge there. The elements have r²SCAN's structures and magnetic orders in each method, but for weak moments and moves worth under 0.05 eV, and any change that r²SCAN found in a larger supercell is added in each. Unless it's noted otherwise, the r²SCAN and rev-vdW-DF2 values are VASP's, shifted by our DFT code's difference from it on single points in r²SCAN. The HSE06 value comes from the same code and supercells as its levels, with no dispersion forces. The rev-vdW-DF2 value comes from single points in VASP on r²SCAN's structures and spins, at each charge within 0.5 eV of the lowest in r²SCAN. HSE06's and rev-vdW-DF2's formation energies haven't been checked against measurements. HSE06's value rests on elemental W, and a hybrid is poorly suited to a metal with partly filled d bands.", "r²SCAN": {"program": "VASP, shifted towards our DFT code", "charge": 1, "energy_eV": 3.43}, "HSE06": {"program": "our DFT code", "charge": 1, "energy_eV": 3.62, "by_charge_with_fermi_level_at_valence_band_top_eV": {"+2": 2.45, "+1": 2.47, "0": 3.89, "−1": 6.03}}, "rev-vdW-DF2": {"program": "VASP, shifted towards our DFT code", "charge": 1, "energy_eV": 3.68}, "agreement": {"on_the_sign": "they agree", "spread_eV": 0.25, "spread_as_percent_of_the_mean_size": 7}}, "explaining_quantities": {"about": "These are for the first supercell, and the charges that came out stable, except those whose energy is only an estimate. Each functional relaxes from the last one's structure, and stops once it's predicted to gain under 8 meV more (16 in r²SCAN, after its first step), so distances may be a few hundredths of an Å off its own minimum, or still the last one's. One k-point can split bonds that should be equal, by as much as 6% for a soft centre in a narrow gap, and so a splitting of that size doesn't show a real distortion. A guest's move off its site may be false too. Orbitals are Kohn–Sham ones at the supercell's one k-point, which misses the band edges, and count from that functional's own valence-band top with no correction for the cell's charge, so they aren't transition levels. The nearest atoms needn't all be bonded.", "host_band_edges_on_r²SCAN's_structure_with_the_mean_potentials_aligned": {"r²SCAN": {"valence_band_top_eV": 0.0, "conduction_band_bottom_eV": 1.94}, "HSE06": {"valence_band_top_eV": -0.29, "conduction_band_bottom_eV": 2.02}}, "host_static_permittivity_in_r²SCAN_principal_values": [10.0, 10.0, 10.0], "r²SCAN": {"moments_and_shares": "within VASP's atomic spheres", "nearest_atoms_of_the_replaced_atom_Å": {"P": [2.37, 2.37, 2.37, 2.37]}, "by_charge": {"+2": {"nearest_atoms_Å": {"P": [2.35, 2.35, 2.35, 2.35]}, "guest_off_its_site_Å": 0.01, "largest_move_of_a_host_atom_Å": 0.09, "the_cell's_moment_μB": 1, "moment_on_the_guest_μB": 0.79, "highest_filled_orbital": {"eV": -0.04, "percent_on_the_guest": 60}, "lowest_empty_orbital": {"eV": 0.34, "percent_on_the_guest": 71}}, "+1": {"nearest_atoms_Å": {"P": [2.38, 2.38, 2.38, 2.38]}, "guest_off_its_site_Å": 0.01, "largest_move_of_a_host_atom_Å": 0.05, "the_cell's_moment_μB": 2, "moment_on_the_guest_μB": 1.51, "highest_filled_orbital": {"eV": 0.15, "percent_on_the_guest": 68}, "lowest_empty_orbital": {"eV": 1.43, "percent_on_the_guest": 73}}, "0": {"nearest_atoms_Å": {"P": [2.36, 2.37, 2.37, 2.37]}, "guest_off_its_site_Å": 0.0, "largest_move_of_a_host_atom_Å": 0.03, "the_cell's_moment_μB": 1, "moment_on_the_guest_μB": 0.78, "highest_filled_orbital": {"eV": 1.29, "percent_on_the_guest": 74}, "lowest_empty_orbital": {"eV": 1.85, "percent_on_the_guest": 81}}, "-1": {"is_settled": false, "nearest_atoms_Å": {"P": [2.35, 2.35, 2.36, 2.36]}, "guest_off_its_site_Å": 0.0, "largest_move_of_a_host_atom_Å": 0.02, "the_cell's_moment_μB": 0, "highest_filled_orbital": {"eV": 1.71, "percent_on_the_guest": 82}, "lowest_empty_orbital": {"eV": 2.24, "percent_on_the_guest": 47}}}}, "HSE06": {"moments_and_shares": "Hirshfeld's and Voronoi's, in our DFT code", "nearest_atoms_of_the_replaced_atom_Å": {"P": [2.37, 2.37, 2.37, 2.37]}, "by_charge": {"+2": {"nearest_atoms_Å": {"P": [2.33, 2.33, 2.33, 2.33]}, "guest_off_its_site_Å": 0.02, "largest_move_of_a_host_atom_Å": 0.09, "the_cell's_moment_μB": 1, "moment_on_the_guest_μB": 0.73, "highest_filled_orbital": {"eV": -0.13, "percent_on_the_guest": 34}, "lowest_empty_orbital": {"eV": 0.84, "percent_on_the_guest": 45}}, "+1": {"no_atom_moved_in_this_functional": true, "nearest_atoms_Å": {"P": [2.38, 2.38, 2.38, 2.38]}, "guest_off_its_site_Å": 0.01, "largest_move_of_a_host_atom_Å": 0.05, "the_cell's_moment_μB": 2, "moment_on_the_guest_μB": 1.46, "highest_filled_orbital": {"eV": 0.04, "percent_on_the_guest": 40}, "lowest_empty_orbital": {"eV": 1.98, "percent_on_the_guest": 33}}, "0": {"nearest_atoms_Å": {"P": [2.36, 2.36, 2.36, 2.36]}, "guest_off_its_site_Å": 0.01, "largest_move_of_a_host_atom_Å": 0.03, "the_cell's_moment_μB": 1, "moment_on_the_guest_μB": 0.73, "highest_filled_orbital": {"eV": 1.21, "percent_on_the_guest": 49}, "lowest_empty_orbital": {"eV": 2.38, "percent_on_the_guest": 27}}, "-1": {"nearest_atoms_Å": {"P": [2.34, 2.35, 2.35, 2.35]}, "guest_off_its_site_Å": 0.01, "largest_move_of_a_host_atom_Å": 0.03, "the_cell's_moment_μB": 0, "highest_filled_orbital": {"eV": 1.64, "percent_on_the_guest": 52}, "lowest_empty_orbital": {"eV": 2.67, "percent_on_the_guest": 15}}}}, "DD-RSH-CAM": {"moments_and_shares": "Hirshfeld's and Voronoi's, in our DFT code", "nearest_atoms_of_the_replaced_atom_Å": {"P": [2.37, 2.37, 2.37, 2.37]}, "by_charge": {"+2": {"nearest_atoms_Å": {"P": [2.33, 2.33, 2.33, 2.34]}, "guest_off_its_site_Å": 0.02, "largest_move_of_a_host_atom_Å": 0.08, "the_cell's_moment_μB": 1, "moment_on_the_guest_μB": 0.78, "highest_filled_orbital": {"eV": -0.22, "percent_on_the_guest": 30}, "lowest_empty_orbital": {"eV": 1.01, "percent_on_the_guest": 44}}, "+1": {"no_atom_moved_in_this_functional": true, "nearest_atoms_Å": {"P": [2.38, 2.38, 2.38, 2.38]}, "guest_off_its_site_Å": 0.01, "largest_move_of_a_host_atom_Å": 0.05, "the_cell's_moment_μB": 2, "moment_on_the_guest_μB": 1.5, "highest_filled_orbital": {"eV": -0.1, "percent_on_the_guest": 35}, "lowest_empty_orbital": {"eV": 2.17, "percent_on_the_guest": 32}}, "0": {"nearest_atoms_Å": {"P": [2.36, 2.36, 2.36, 2.36]}, "guest_off_its_site_Å": 0.01, "largest_move_of_a_host_atom_Å": 0.02, "the_cell's_moment_μB": 1, "moment_on_the_guest_μB": 0.76, "highest_filled_orbital": {"eV": 1.19, "percent_on_the_guest": 49}, "lowest_empty_orbital": {"eV": 2.58, "percent_on_the_guest": 26}}, "-1": {"nearest_atoms_Å": {"P": [2.34, 2.35, 2.35, 2.35]}, "guest_off_its_site_Å": 0.01, "largest_move_of_a_host_atom_Å": 0.03, "the_cell's_moment_μB": 0, "highest_filled_orbital": {"eV": 1.57, "percent_on_the_guest": 52}, "lowest_empty_orbital": {"eV": 2.86, "percent_on_the_guest": 14}}}}}, "structure": {"host": {"relaxed_in": "r²SCAN", "relaxed_by": "our DFT code", "cell": {"a": 5.473}, "sites": [["Ga", "1a", 0, 0, 0], ["Al", "3c", 0, 0.5, 0.5], ["P", "4e", 0.2502, 0.2502, 0.2502]], "starting_structure": "an ordered model of a disordered alloy, made by putting other elements into a structure from the Materials Project or the Crystallography Open Database and relaxing it with the learned potential PET-OMat"}, "defect_in_r²SCAN": {"supercell_vectors_Å": [[-5.473, -5.473, 5.473], [-5.473, 5.473, 5.473], [-5.473, 0.0, -10.945]], "the_16_nearest_atoms_from_the_guest_by_charge_Å": {"+2": [["P", 1.32, -1.39, -1.36], ["P", -1.32, 1.37, -1.37], ["P", -1.32, -1.39, 1.36], ["P", 1.33, 1.38, 1.36], ["Al", -2.75, 0.04, 2.75], ["Al", -2.76, -2.76, -0.06], ["Al", 2.76, -2.76, 0.05], ["Al", 2.76, 0.04, -2.76], ["Al", 2.77, -0.05, 2.75], ["Al", -2.77, -0.05, -2.76], ["Al", -2.77, 2.76, 0.03], ["Al", 2.78, 2.76, -0.04], ["Ga", -0.04, 2.78, 2.78], ["Ga", 0.07, -2.79, 2.77], ["Ga", 0.05, 2.77, -2.79], ["Ga", -0.07, -2.79, -2.78]], "+1": [["P", 1.38, 1.37, 1.37], ["P", -1.37, 1.37, -1.38], ["P", 1.37, -1.38, -1.37], ["P", -1.37, -1.38, 1.37], ["Al", -2.75, 0.03, 2.75], ["Al", -2.75, -2.76, -0.04], ["Al", 2.75, -2.75, 0.03], ["Al", -2.75, -0.03, -2.76], ["Al", -2.76, 2.76, 0.02], ["Al", 2.75, 0.03, -2.76], ["Al", 2.76, -0.03, 2.75], ["Al", 2.76, 2.76, -0.03], ["Ga", -0.02, 2.76, 2.76], ["Ga", 0.04, -2.76, 2.76], ["Ga", 0.03, 2.76, -2.77], ["Ga", -0.03, -2.76, -2.77]], "0": [["P", -1.36, 1.37, -1.36], ["P", 1.36, -1.37, -1.36], ["P", 1.36, 1.37, 1.37], ["P", -1.37, -1.37, 1.37], ["Al", -2.74, -0.01, -2.74], ["Al", 2.74, 0.02, -2.74], ["Al", 2.74, -0.02, 2.75], ["Al", -2.74, 0.02, 2.74], ["Al", 2.74, -2.75, 0.02], ["Al", -2.74, -2.75, -0.01], ["Ga", 0.0, -2.75, -2.75], ["Al", 2.74, 2.76, -0.01], ["Al", -2.75, 2.75, 0.01], ["Ga", 0.0, -2.75, 2.75], ["Ga", 0.0, 2.76, -2.75], ["Ga", 0.0, 2.76, 2.75]], "-1, not settled": [["P", -1.37, 1.36, -1.35], ["P", 1.36, 1.35, 1.36], ["P", 1.37, -1.36, -1.36], ["P", -1.36, -1.36, 1.36], ["Ga", -0.01, 2.74, -2.73], ["Al", -2.73, 0.0, -2.74], ["Ga", 0.01, 2.74, 2.74], ["Al", 2.74, 0.0, -2.74], ["Al", 2.73, 0.0, 2.74], ["Al", -2.73, 0.0, 2.74], ["Ga", 0.02, -2.75, -2.73], ["Al", 2.73, 2.75, 0.01], ["Al", -2.73, 2.75, 0.0], ["Al", -2.74, -2.74, 0.01], ["Al", 2.74, -2.75, 0.0], ["Ga", -0.02, -2.75, 2.74]]}}}, "notes": {"on all the methods": ["Charges from +3 to −3 were calculated, in a supercell of 48 atoms whose images lie 9.5 Å apart. There, at one mean-value k-point, away from Γ, VASP relaxed 46 defect structures with PBEsol, and then, with r²SCAN, the best at each charge that the defect held. A relaxation stops, often at its first step in the second functional, once it is predicted to gain under 4 meV more in the first or 8 meV in the second (16 after its first step), and that gain is counted. One that runs out of steps may have up to 50 meV left. The size correction (after Kumagai and Oba) uses a static permittivity of 10.0. Of the structures in PBEsol, 20 began from random distortions, at charges of +3, +2, +1, 0 and −1. Where PBEsol left other forms near the best there, the lowest few were relaxed in r²SCAN too. That stage found no clearly lower state that is counted.", "Only the nearest neighbours are listed, so longer bonds may be left out.", "Every value leaves out spin–orbit coupling, which in r²SCAN narrows the host's gap by 0.02 eV (1%). It is strong in the 5d shell of W, so any level or spin that involves that shell is less sure.", "The host was relaxed with its symmetry kept. On a coarser k-mesh that both codes took, VASP's gap with the supercell's PAW files differs from our DFT code's in HSE06 by +0.003 eV (+0.1%), and in DD-RSH-CAM by +0.009 eV (+0.4%).", "DD-RSH-CAM's share of exact exchange comes from the electronic permittivity in r²SCAN, and wasn't made self-consistent. Fitted to the screening in the random-phase approximation on r²SCAN's bands, its inverse range is 1.24 Å⁻¹.", "The search can still miss a lower structure. In 91 settled defects of a random sample, twelve further random starting structures at each charge that they held lowered the least energy at some Fermi level by over 0.1 eV in 11, in r²SCAN's first supercell. The median of those falls was 0.4 eV (17% of the gap), and the largest 1.9 eV. Counting unstable charges too, 27 of 424 states fell by over 0.1 eV. This record's values include no such further random structures.", "To scale any error here, 0.1 eV is 4.3% of this crystal's gap in HSE06. The tests and other runs of ours that the methods' notes cite mostly used earlier builds of the programs."], "on r²SCAN": ["Aligned by the mean electrostatic potential, HSE06's valence-band top lies 0.29 eV below r²SCAN's, and its conduction-band bottom 0.08 eV above r²SCAN's, whose gap is 1.94 eV with the supercell's settings. Unless it is said below, a deep level stays put while those edges move, so its depth changes by that edge's shift.", "With r²SCAN, VASP also relaxed the states that are stable or nearly so in a larger supercell, of 96 atoms whose images lie 13.4 Å apart, and corrected them likewise. That changed their energies by −0.14 eV at +3, −0.10 eV at +2, −0.06 eV at +1, −0.08 eV at 0 and −0.14 eV at −1. The results include those changes, while the structures and the relaxation that follows a capture are the first cell's. Any other charge takes the change of the nearest one that was repeated. Counting from the valence-band top, the first cell alone gave (+2/+1) at 0.10 eV; (+1/0) at 1.48 eV; (0/−1) at 2.19 eV.", "At a charge of +2, with one unpaired electron and 80% of the atoms' spin on one W, it has 4 P at 2.35 Å, where Al had 4 P at 2.37 Å. At a charge of +1, with two unpaired electrons and 83% of the atoms' spin on one W, it has 4 P at 2.38 Å, where Al had 4 P at 2.37 Å. At a charge of 0, with one unpaired electron and 84% of the atoms' spin on one W, it has 4 P at 2.37 Å, where Al had 4 P at 2.37 Å. At a charge of −1, it has 4 P at 2.36 Å, where Al had 4 P at 2.37 Å.", "These energies put the crystal 3 meV per atom above its competing phases of other formulas, which is within the functional's error, so it is taken as level with them, which narrows the chemical potentials' range or fixes them.", "At a charge of 0 the defect can capture a hole from the valence-band top, which frees 1.45 eV. The atoms then move, by 0.8 amu^½ Å in mass-weighted distance, and give 0.09 eV to phonons, so the emission peaks at 1.36 eV. Of that relaxation, 0.05 eV is the correction for the cell's size, mostly for the ions' polarisation beyond it. The motion and its forces are only those within the cell. They relax too little within the cell for the phonons' energy to be told from noise, but by a classical estimate the band is 0.16 eV wide at half its height at 300 K. As it came, that energy is 39 meV, for a Huang–Rhys factor of 2.3, which is only for information. The two states' parabolas cross 5.2 eV up, which is the classical barrier to capture without light. Any error in HSE06's gap passes into these energies. This isn't the light of a transition within W's own d or f shells, which wasn't calculated. With so little relaxation the barrier can't be told from noise either. In our tests of an earlier version of this method in GaN, emission peaks were 0.15 to 0.9 eV too low, or 4 to 26% of its gap.", "Where W has a partly filled d or f shell, its levels are less sure, since r²SCAN misplaces such a shell. The spin isn't settled, since in the first supercell, with two unpaired electrons the charge of −1 lies only about 0.13 eV higher than with none. That near the valence-band top, and at so high a charge, (+2/+1) may not lie in the gap at all, given the error of the correction for the cell's size.", "With the Fermi level at the valence-band top, the formation energy is 11.44 eV at a charge of −3. By these runs that charge is never stable, and in a larger cell the defect may not keep it.", "At a charge of +3, where it isn't stable, the last carriers may be the band's own, which only so small a cell holds near the defect. The level (+2/+1) lies inside r²SCAN's own valence band, and would leave the gap if it moved with that edge to HSE06's.", "The chemical potentials rest on energies at 0 K in r²SCAN, by our DFT code, of the elements, the host and any competing phases, each relaxed within its symmetry and searched for lower magnetic states in small cells. Those phases were picked from lists of known and predicted crystals by earlier calculations and learned potentials' estimates, so one may have been missed. Unmeasured cells that seem to be only the host with a little of the guest weren't counted.", "The formation energy depends only on the difference between the two chemical potentials, and other pairs may give the same."], "on HSE06": ["Our DFT code then relaxed the perfect cell and nine of the defect's structures in HSE06, on the same lattice. The perfect cell's atoms hardly moved. The valence-band top and the gap of 2.31 eV are HSE06's by our DFT code for the crystal's own cell, whose atoms were relaxed likewise, but on a k-mesh and with its symmetry kept. That hardly changed the gap.", "At each structure's end our DFT code searched for a lower electronic state, with the net spin free. The atoms were held in that search, so it can miss a state that is lower only once they have moved. For the states that count it found none more than 0.03 eV lower.", "With r²SCAN, VASP also relaxed the states that are stable or nearly so in a larger supercell, of 96 atoms whose images lie 13.4 Å apart, and corrected them likewise. That changed their energies by −0.14 eV at +3, −0.10 eV at +2, −0.06 eV at +1, −0.08 eV at 0 and −0.14 eV at −1. HSE06 wasn't run in that cell, and its energies at those charges are given the same changes. Any other charge takes the change of the nearest one that was repeated.", "As the Fermi level rises through the gap, the defect's charge goes from +2 to +1, then 0, then −1. (+2/+1) lies 0.02 eV above the valence-band top and 2.28 eV below the conduction-band bottom. (+1/0) lies 1.42 eV above the valence-band top and 0.89 eV below the conduction-band bottom. (0/−1) lies 2.14 eV above the valence-band top and 0.16 eV below the conduction-band bottom.", "Counting from the valence-band top, the study from r²SCAN's energies, in the same gap, has (+2/+1) at 0.14 eV; (+1/0) at 1.45 eV; (0/−1) at 2.14 eV.", "At a charge of +2, with one unpaired electron and 73% of the atoms' spin on one W, it has 4 P at 2.33 Å, where Al had 4 P at 2.37 Å. At a charge of +1, with two unpaired electrons and 73% of the atoms' spin on one W, it has 4 P at 2.38 Å, where Al had 4 P at 2.37 Å. At a charge of 0, with one unpaired electron and 72% of the atoms' spin on one W, it has 4 P at 2.36 Å, where Al had 4 P at 2.37 Å. At a charge of −1, it has 4 P at 2.35 Å, where Al had 4 P at 2.37 Å.", "The defect's own relaxation in HSE06 gained 0.01 eV at +3, 0.01 eV at +2, 0.00 eV at +1, 0.00 eV at 0, 0.00 eV at −1, 0.00 eV at −2 and 0.01 eV at −3.", "At a charge of 0 the defect can capture a hole from the valence-band top, which frees 1.42 eV. The atoms then move, by 0.9 amu^½ Å in mass-weighted distance, and give 0.12 eV to phonons, so the emission peaks at 1.30 eV. Of that relaxation, 0.05 eV is the correction for the cell's size, mostly for the ions' polarisation beyond it. The motion and its forces are only those within the cell. They relax too little within the cell for the phonons' energy to be told from noise, but by a classical estimate the band is 0.18 eV wide at half its height at 300 K. As it came, that energy is 37 meV, for a Huang–Rhys factor of 3.1, which is only for information. The two states' parabolas cross 3.7 eV up, which is the classical barrier to capture without light. Any error in HSE06's gap passes into these energies. This isn't the light of a transition within W's own d or f shells, which wasn't calculated. With so little relaxation the barrier can't be told from noise either. This hybrid's light, as it's calculated here, wasn't checked against measurement.", "Where W has a partly filled d or f shell, its levels are less sure, since its starting structures and spins come from semilocal functionals, and a hybrid too can misplace such a shell. That near the valence-band top, and at so high a charge, (+2/+1) may not lie in the gap at all, given the error of the correction for the cell's size."], "on DD-RSH-CAM": ["Our DFT code then relaxed the perfect cell and nine of the defect's structures in DD-RSH-CAM, on the same lattice. The perfect cell's atoms moved by up to 0.01 Å, which gained 0.01 eV, and the defect's structures were given the same moves beforehand. The valence-band top and the gap of 2.46 eV are DD-RSH-CAM's by our DFT code for the crystal's own cell, whose atoms were relaxed likewise, but on a k-mesh and with its symmetry kept. That widened the gap by 0.01 eV. DD-RSH-CAM's share of exact exchange falls from 100% at short range to 13% at long range, which is the inverse of the crystal's electronic permittivity, and is half way between at 0.4 Å.", "At each structure's end our DFT code searched for a lower electronic state, with the net spin free. The atoms were held in that search, so it can miss a state that is lower only once they have moved. For the states that count it found none more than 0.03 eV lower.", "With r²SCAN, VASP also relaxed the states that are stable or nearly so in a larger supercell, of 96 atoms whose images lie 13.4 Å apart, and corrected them likewise. That changed their energies by −0.14 eV at +3, −0.10 eV at +2, −0.06 eV at +1, −0.08 eV at 0 and −0.14 eV at −1. DD-RSH-CAM wasn't run in that cell, and its energies at those charges are given the same changes. Any other charge takes the change of the nearest one that was repeated.", "As the Fermi level rises through the gap, the defect's charge goes from +2 to +1, then 0, then −1. (+2/+1) lies 0.03 eV above the valence-band top and 2.43 eV below the conduction-band bottom. (+1/0) lies 1.56 eV above the valence-band top and 0.90 eV below the conduction-band bottom. (0/−1) lies 2.23 eV above the valence-band top and 0.23 eV below the conduction-band bottom.", "Counting from the valence-band top, the study from r²SCAN's energies, in HSE06's gap of 2.3 eV, has (+2/+1) at 0.14 eV; (+1/0) at 1.45 eV; (0/−1) at 2.14 eV. That puts (+2/+1) 2.17 eV, (+1/0) 0.85 eV and (0/−1) 0.17 eV below HSE06's conduction-band bottom.", "At a charge of +2, with one unpaired electron and 77% of the atoms' spin on one W, it has 4 P at 2.33 Å, where Al had 4 P at 2.37 Å. At a charge of +1, with two unpaired electrons and 75% of the atoms' spin on one W, it has 4 P at 2.38 Å, where Al had 4 P at 2.37 Å. At a charge of 0, with one unpaired electron and 75% of the atoms' spin on one W, it has 4 P at 2.36 Å, where Al had 4 P at 2.37 Å. At a charge of −1, it has 4 P at 2.35 Å, where Al had 4 P at 2.37 Å.", "The defect's own relaxation in DD-RSH-CAM gained 0.01 eV at +3, 0.00 eV at +2, 0.00 eV at +1, 0.00 eV at 0, 0.01 eV at −1, 0.01 eV at −2 and 0.01 eV at −3.", "At a charge of 0 the defect can capture a hole from the valence-band top, which frees 1.56 eV. The atoms then move, by 0.9 amu^½ Å in mass-weighted distance, and give 0.11 eV to phonons, so the emission peaks at 1.44 eV. Of that relaxation, 0.05 eV is the correction for the cell's size, mostly for the ions' polarisation beyond it. The motion and its forces are only those within the cell. They relax too little within the cell for the phonons' energy to be told from noise, but by a classical estimate the band is 0.18 eV wide at half its height at 300 K. As it came, that energy is 37 meV, for a Huang–Rhys factor of 3.1, which is only for information. The two states' parabolas cross 4.6 eV up, which is the classical barrier to capture without light. Any error in DD-RSH-CAM's gap passes into these energies. This isn't the light of a transition within W's own d or f shells, which wasn't calculated. With so little relaxation the barrier can't be told from noise either. This hybrid's light, as it's calculated here, wasn't checked against measurement.", "Where W has a partly filled d or f shell, its levels are less sure, since its starting structures and spins come from semilocal functionals, and a hybrid too can misplace such a shell. That near the valence-band top, and at so high a charge, (+2/+1) may not lie in the gap at all, given the error of the correction for the cell's size."]}, "run_times": ["HSE06 single point, with a search for lower states, in our DFT code, 2 runs (48 atoms): 86 to 214 s each on 8 vCPUs (AMD EPYC, Intel Xeon).", "HSE06 relaxation, with a search for lower states, in our DFT code, 10 runs (48 atoms): 49 to 1,696 s each on 8 vCPUs (AMD EPYC, Intel Xeon).", "HSE06 band edges of the host in our DFT code, 2 runs (8 atoms): 7 to 10 s each on 16 vCPUs (AMD EPYC, Intel Xeon).", "HSE06 relaxation of the host's own cell in our DFT code (8 atoms): 13 s on 8 vCPUs (AMD EPYC).", "DD-RSH-CAM single point, with a search for lower states, in our DFT code, 2 runs (48 atoms): 113 to 274 s each on 8 vCPUs (AMD EPYC, Intel Xeon).", "DD-RSH-CAM relaxation, with a search for lower states, in our DFT code, 10 runs (48 atoms): 48 to 1,263 s each on 8 vCPUs (AMD EPYC, Intel Xeon).", "DD-RSH-CAM band edges of the host in our DFT code, 2 runs (8 atoms): 14 to 15 s each on 16 vCPUs (Intel Xeon).", "DD-RSH-CAM relaxation of the host's own cell in our DFT code (8 atoms): 17 s on 8 vCPUs (AMD EPYC).", "HSE06 single point of a reference in our DFT code, 2 runs (1 atoms): 9 to 14 s each on 8 vCPUs (AMD EPYC).", "r²SCAN single point, with a search for lower states, in our DFT code, 5 runs (48 atoms): 26 to 400 s each on 8 vCPUs (AMD EPYC, Intel Xeon).", "r²SCAN single point of a reference in our DFT code, 2 runs (1 atoms): 7 s each on 8 vCPUs (AMD EPYC, Intel Xeon).", "G₀W₀ of the host in our DFT code (8 atoms): 7 s on 16 vCPUs (AMD EPYC).", "G₀W₀ of a doped supercell in our DFT code (48 atoms): 28 s on 16 vCPUs (AMD EPYC)."]}